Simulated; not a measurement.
{"formula": "AgIn3Bi2", "space_group": "Cmcm", "property": "electric field gradients and quadrupole couplings", "method": {"name": "r²SCAN+rVV10", "program": "dft", "known_error": "In our tests on 74 crystals, 83 quadrupole couplings of various elements lay typically 10% from the measured ones, and within 25% four times in five, though small ones can be far off."}, "notes": ["The gradients are for atoms at rest. Vzz is the tensor's principal value of largest size. A coupling is the size of eQVzz/h, for the isotope's tabulated quadrupole moment Q (Stone, IAEA, INDC(NDS)-0833, 2021, and for Bi arXiv:2503.19488). A site's number counts its element's sites in the structure's order. The gradients are calculated with harder PAW data than usual, which can change the gradients at elements other than Bi by about a tenth.", "Spin–orbit coupling is left out, which can move the gradients at and beside In and Bi. In our tests it moved some heavy elements' by next to nothing, and Bi's in Bi₂Se₃ by over half.", "At Ag, In1 and In2, a coarser mesh of k-points may change the gradient by up to a quarter, or by 0.04 × 10²¹ V/m² where it is small."], "values": {"sites": {"Ag": {"Vzz_1e21_V_per_m2": -4.85, "asymmetry": 0.7}, "In1": {"Vzz_1e21_V_per_m2": -15.9, "asymmetry": 0.61, "isotope": "115In", "quadrupole_coupling_size_MHz": 297, "highest_NQR_line_MHz": 48.0}, "In2": {"Vzz_1e21_V_per_m2": 2.32, "asymmetry": 0.14, "isotope": "115In", "quadrupole_coupling_size_MHz": 43.3, "highest_NQR_line_MHz": 7.21}, "Bi": {"Vzz_1e21_V_per_m2": 37.4, "asymmetry": 0.03, "Vzz_axis": "along c", "isotope": "209Bi", "quadrupole_coupling_size_MHz": 382, "highest_NQR_line_MHz": 63.6}}}, "structure": {"cell": {"a": 16.337, "b": 5.578, "c": 7.135}, "sites": [["Ag", "4c", 0, 0.2284, 0.25], ["In", "4c", 0, 0.7169, 0.25], ["In", "8g", 0.182, 0.492, 0.25], ["Bi", "8e", 0.1377, 0, 0]], "relaxed_in": "r²SCAN+rVV10", "starting_structure": "a calculated one from the Alexandria database"}, "ground_state": {"method": "r²SCAN+rVV10", "program": "dft", "energy_above_hull_meV_per_atom": 132, "magnetic_order": "none"}, "notes_on_the_results": {"notes": ["Among the atoms of Bi, Vzz lies along 2 different directions.", "By Löwdin's projections, Bi's p orbital along the axis of Vzz holds 0.94 electrons, and the two across it 1.09 each on average. These counts move charge from anions to cations, so they compare only between sites with like neighbours, and to about 0.03 electron. In our tests an imbalance of under 0.2 electron followed the gradient poorly."]}, "run_times": {"this_property": ["r²SCAN+rVV10 single point with electric field gradients, 2 runs (12 atoms, 800 eV cutoff): 40 s (576 k-points) and 41 s (270 k-points) on 16 vCPUs.", "r²SCAN+rVV10 single point (12 atoms, 270 k-points): 18 s on 16 vCPUs (Intel Xeon).", "Together these used 26 vCPU-minutes."]}}